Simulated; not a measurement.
{"formula": "Pd6Au5In", "space_group": "Immm", "property": "relaxed structure and formation energy", "method": {"name": "r²SCAN", "program": "dft", "known_error": "On alloys and other crystals with few anions or none in our tests, it missed measured formation enthalpies by 0.05 eV per atom and volumes by 1.5% on average. Its competing phases and elements may have used any of our builds. Put on one zero, their energies agreed within 0.13 meV per atom in nine of ten, but about one magnetic run in fifty ended in another state."}, "notes": ["A learned potential took the relaxation's first steps, and DFT finished it. No distortion of lower symmetry was looked for, except any that an order of spins or orbitals brings, so the crystal may be unstable against one.", "The values with spin–orbit coupling rest on a further run, with no atom moved. All the others leave it out.", "The hull is built from a list of measured and predicted phases of these elements, in the same method. Most of those were relaxed by a learned potential and then loosely by DFT, which in a few left the potential's cell as it was.", "In our tests the cohesive energies of 22 transition metals missed by 0.4 eV per atom on average, and a compound carries its elements' errors in proportion.", "The states at the Fermi level are averaged over about 0.1 eV.", "A label such as Pd1 counts that element's sites, in the structure's order.", "The formation energy is relative to fcc Pd (ferromagnetic in r²SCAN, unlike the real metal; the moments lower that metal by about 10 meV per Pd atom), fcc Au and tetragonal In.", "Our list of phases has no other structure of this formula, so none was compared."], "values": {"formation_energy_eV_per_atom": -0.244, "energy_above_hull_meV_per_atom": 1, "cohesive_energy_eV_per_atom": 3.92, "band_gap_eV": 0.0, "states_at_fermi_level_per_eV_per_atom": 0.28, "unenhanced_sommerfeld_coefficient_mJ_per_K2_per_mol_of_atoms": 0.67, "density_g_per_cm3": 14.7, "volume_Å3_per_atom": 16.36, "magnetic_order": "none", "formation_energy_with_spin_orbit_eV_per_atom": -0.248, "band_gap_with_spin_orbit_eV": 0.0, "states_at_fermi_level_with_spin_orbit_per_eV_per_atom": 0.3, "dimensions_of_bonding": 3, "is_polar": false, "nearest_neighbours_Å": {"Pd–In": 2.76, "Pd–Au": 2.78}, "neighbours": {"Pd1": "2 In at 2.77 Å, 6 Au (4 at 2.80 and 2 at 2.82 Å) and 4 Pd at 2.98 Å [cuboctahedron]", "Pd2": "1 In at 2.76 Å, 7 Au (3 at 2.78, 1 at 2.79 and 3 at 2.81 Å) and 4 Pd (2 at 2.98 and 2 at 3.03 Å) [cuboctahedron]", "Au1": "8 Pd (4 at 2.79 and 4 at 2.82 Å) and 4 Au at 2.99 Å [cuboctahedron]", "Au2": "8 Pd (2 at 2.80 and 6 at 2.81 Å) and 4 Au (2 at 2.98 and 2 at 2.99 Å) [cuboctahedron]", "Au3": "8 Pd (6 at 2.78 and 2 at 2.80 Å), 2 Au at 2.98 Å and 2 In at 3.03 Å [cuboctahedron]", "In": "8 Pd (4 at 2.76 and 4 at 2.77 Å) and 4 Au at 3.03 Å [cuboctahedron]"}, "lowest_mixture_of_other_formulas": [{"formula": "Pd4Au3In", "space_group": "I4/mmm", "share_of_atoms": 0.667, "formation_energy_eV_per_atom": -0.313, "structure_is_from": "Alexandria"}, {"formula": "PdAu", "space_group": "I4_1/amd", "share_of_atoms": 0.333, "formation_energy_eV_per_atom": -0.111, "structure_is_from": "our own calculations"}], "energy_above_that_mixture_meV_per_atom": 1}, "structure": {"cell": {"a": 4.249, "b": 7.279, "c": 12.693}, "sites": [["Pd", "4g", 0, 0.2555, 0], ["Pd", "8l", 0, 0.2471, 0.3349], ["Au", "2b", 0, 0.5, 0.5], ["Au", "4i", 0, 0, 0.1654], ["Au", "4j", 0.5, 0, 0.3295], ["In", "2c", 0.5, 0.5, 0]], "relaxed_in": "r²SCAN", "before_relaxation": {"source": "a calculated one from the Alexandria database", "space_group": "Immm", "cell": {"a": 4.28, "b": 7.348, "c": 12.854}, "sites": [["Pd", "4g", 0, 0.2556, 0], ["Pd", "8l", 0, 0.2474, 0.3346], ["Au", "2b", 0, 0.5, 0.5], ["Au", "4i", 0, 0, 0.1653], ["Au", "4j", 0.5, 0, 0.3293], ["In", "2c", 0.5, 0.5, 0]]}}, "notes_on_the_results": {"notes": ["The relaxed crystal is itself among the listed phases, one from Alexandria.", "No lower state came from starting with parallel spins."]}, "run_times": {"relaxation_and_ground_state": ["The learned potential PET-MAD, first guess at the structure, which DFT may not use (12 atoms): 14 s on 4 vCPUs (AMD EPYC).", "r²SCAN single point, 4 runs (12 atoms): from 14 s (48 k-points, spin-polarised) to 27 s (192 k-points, spin-polarised, light settings) on 4 vCPUs (AMD EPYC), summing to 78 s.", "r²SCAN single point (12 atoms, 480 k-points): 16 s on 16 vCPUs (Intel Xeon).", "r²SCAN relaxation, 3 runs (12 atoms): from 13 s (192 k-points, 6 steps) to 31 s (480 k-points, 7 steps) on 16 vCPUs (AMD EPYC), summing to 60 s.", "r²SCAN single point with band energies (12 atoms, 243 k-points, bands at 193 k-points): 17 s on 16 vCPUs (AMD EPYC).", "r²SCAN single point with density of states (12 atoms, 135 k-points, 1,080-point k-mesh for the density of states): 14 s on 16 vCPUs (AMD EPYC).", "r²SCAN+SOC single point with density of states (12 atoms, 135 k-points, 1,080-point k-mesh for the density of states): 45 s on 16 vCPUs (AMD EPYC).", "Together these used 47 vCPU-minutes."]}}